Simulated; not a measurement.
{"material": "amorphous MgSiO₃ on Ge₇Sn", "family": "amorphous insulators on silicon, germanium and other cubic channels", "design": {"channel": "Ge7Sn", "host": "Mg", "guest": "Si", "share": 0.5, "nitrogen": 0}, "what": "one cell of amorphous MgSiO₃", "formula": "Mg24O72Si24", "method": "Quenched from the melt with the learned potential PET-MAD, which also gave the vibrations, and relaxed with its cell in r²SCAN (our DFT code). The gap with vibrations is from one snapshot, so its difference from the gap at rest is noisy. A gap is at Γ. It passes over one filled level for every 20 anions, and up to as many empty ones that are spread over fewer than ten atoms. The optical permittivity is from r²SCAN in VASP.", "check_against_measurements": {"summary": "This method failed its check, against internal photoemission from one group on 12 channels and photoemission from seven groups on silicon. Between channels, a change in the insulator's conduction edge over the channel's valence edge was 0.68 eV off (root mean square), where 0.5 was allowed and predicting no change gives 0.70. A change of insulator was 0.69 eV off for electrons, against 0.64, and 0.87 for holes, against 0.92. Without silica, both were about twice as far off as predicting no change. Against internal photoemission, the conduction edges of insulators other than silica lay 0.5 eV too low on silicon, on average, and 0.5 eV too high on germanium. Barriers for holes were 0.7 eV too high on average, and Al₂O₃'s and HfO₂'s on silicon 0.9 to 2.3 eV too high. Nine of the alloy channels weren't compared, SiGe among them. The channel's gap, which the barrier for electrons subtracts, is unchecked, as are the density, the permittivity and the bonds.", "properties": {}}, "caveats": ["By our own rule, a cell is partly crystallised if its cations' strongest Bragg peak is over half a perfect crystal's. Glassy ones have 0.15 to 0.4 of it, and some lie between.", "The hybrid's gaps of these glasses can miss those of real films by about 2 eV either way. Silica's is 9.9 eV against a measured 8.9 (Afanas'ev and Stesmans, 2000)."], "quench_ps": 13.8, "partly_crystallised": false, "density_g_cm3": 2.564, "optical_permittivity_zz": 2.396, "gap_ev": {"r2scan": 4.551, "hse06": 5.648, "dielectric_dependent_pbe0": 8.056, "dielectric_dependent_pbe0_with_vibrations": 7.664}, "cations": {"Mg": {"anions_around": 4.625, "median_bond_angstrom": 2.024}, "Si": {"anions_around": 4.042, "median_bond_angstrom": 1.628}}, "largest_force_left_ev_angstrom": 0.045, "structure_from_learned_potential": {"lattice_angstrom": [[11.619, 0.0, 0.0], [0.0, 11.619, 0.0], [0.0, 0.0, 11.619]], "sites_fractional": [["Mg", 0.6463, 0.0847, 0.8714], ["O", 0.3751, 0.8397, 0.9712], ["Mg", 0.0123, 0.4482, 0.9394], ["O", 0.1718, 0.1891, 0.3725], ["O", 0.2415, 0.6083, 0.6079], ["O", 0.3091, 0.9619, 0.3489], ["O", 0.611, 0.5417, 0.506], ["Mg", 0.5979, 0.71, 0.4468], ["O", 0.496, 0.1633, 0.7949], ["Mg", 0.7875, 0.9257, 0.0831], ["O", 0.5471, 0.1314, 0.5785], ["Si", 0.8695, 0.1391, 0.4915], ["O", 0.3124, 0.4276, 0.0031], ["O", 0.9334, 0.7084, 0.2765], ["Si", 0.2409, 0.3052, 0.0268], ["O", 0.4891, 0.0362, 0.9621], ["O", 0.7349, 0.8046, 0.203], ["O", 0.631, 0.6592, 0.0568], ["O", 0.8966, 0.6085, 0.7341], ["O", 0.2717, 0.7976, 0.5098], ["O", 0.8819, 0.2362, 0.5909], ["O", 0.8372, 0.4468, 0.9068], ["O", 0.4433, 0.5584, 0.7976], ["O", 0.7507, 0.3157, 0.1464], ["O", 0.4447, 0.4157, 0.1882], ["Mg", 0.0173, 0.7058, 0.1294], ["Si", 0.6678, 0.4339, 0.4426], ["O", 0.5817, 0.3694, 0.3531], ["Mg", 0.0197, 0.9251, 0.2631], ["Mg", 0.6996, 0.3887, 0.9928], ["Si", 0.6986, 0.8721, 0.8154], ["Si", 0.0894, 0.6959, 0.9162], ["Si", 0.6814, 0.1975, 0.115], ["O", 0.1152, 0.3907, 0.075], ["O", 0.562, 0.8712, 0.107], ["O", 0.0568, 0.418, 0.7736], ["Si", 0.2444, 0.2631, 0.2876], ["Si", 0.2765, 0.9204, 0.2146], ["O", 0.0393, 0.5622, 0.4851], ["O", 0.981, 0.4414, 0.2533], ["O", 0.5419, 0.7085, 0.2775], ["Mg", 0.8527, 0.3355, 0.2778], ["Mg", 0.1353, 0.1569, 0.5351], ["O", 0.7386, 0.0767, 0.1522], ["Si", 0.4293, 0.4783, 0.0641], ["O", 0.5084, 0.3534, 0.6851], ["O", 0.7909, 0.4547, 0.383], ["O", 0.1571, 0.2435, 0.9321], ["Si", 0.6152, 0.0269, 0.5094], ["O", 0.945, 0.8888, 0.1166], ["Mg", 0.5259, 0.8393, 0.6758], ["O", 0.7591, 0.0507, 0.5177], ["O", 0.5556, 0.2073, 0.1896], ["O", 0.6639, 0.2143, 0.9784], ["Mg", 0.2833, 0.5597, 0.7654], ["Mg", 0.1922, 0.4819, 0.4618], ["Si", 0.8214, 0.7831, 0.3131], ["Si", 0.4515, 0.924, 0.0416], ["Mg", 0.5656, 0.6278, 0.8997], ["Mg", 0.1054, 0.7138, 0.5207], ["O", 0.2253, 0.0183, 0.5552], ["O", 0.1386, 0.197, 0.7213], ["Si", 0.3384, 0.6731, 0.5283], ["Mg", 0.9492, 0.9102, 0.5004], ["Mg", 0.9201, 0.5631, 0.3647], ["O", 0.2785, 0.3859, 0.7586], ["O", 0.203, 0.4016, 0.2958], ["O", 0.1363, 0.3578, 0.5741], ["O", 0.8652, 0.9157, 0.3475], ["O", 0.8454, 0.1864, 0.3632], ["O", 0.6014, 0.7718, 0.8136], ["O", 0.3842, 0.9923, 0.1518], ["O", 0.8159, 0.8228, 0.7554], ["O", 0.5931, 0.052, 0.3726], ["O", 0.1555, 0.972, 0.1754], ["O", 0.3302, 0.5974, 0.4111], ["O", 0.8322, 0.4205, 0.6813], ["O", 0.2504, 0.2364, 0.1504], ["Si", 0.805, 0.5127, 0.7886], ["Si", 0.9263, 0.748, 0.7249], ["O", 0.2879, 0.0727, 0.8438], ["Si", 0.5549, 0.2248, 0.6824], ["Si", 0.4038, 0.1273, 0.8947], ["Si", 0.1076, 0.4626, 0.1983], ["O", 0.1391, 0.5949, 0.1879], ["O", 0.2086, 0.6344, 0.8875], ["Si", 0.226, 0.9237, 0.4604], ["Si", 0.4973, 0.3135, 0.2626], ["O", 0.6852, 0.3286, 0.5359], ["O", 0.1265, 0.7859, 0.0167], ["O", 0.9863, 0.0698, 0.5079], ["O", 0.3998, 0.6086, 0.0933], ["O", 0.4648, 0.6979, 0.5809], ["O", 0.0342, 0.7673, 0.8094], ["O", 0.3725, 0.2407, 0.9653], ["O", 0.5793, 0.8946, 0.5281], ["O", 0.7627, 0.7201, 0.4183], ["Mg", 0.752, 0.0483, 0.3146], ["Mg", 0.072, 0.9439, 0.0228], ["O", 0.0677, 0.0382, 0.8887], ["O", 0.0994, 0.8753, 0.4127], ["Si", 0.1576, 0.3403, 0.7134], ["O", 0.5371, 0.4466, 0.9805], ["Mg", 0.2843, 0.7161, 0.0336], ["O", 0.2939, 0.7861, 0.2015], ["Mg", 0.5448, 0.5287, 0.6659], ["Mg", 0.4501, 0.075, 0.2917], ["Si", 0.772, 0.303, 0.6392], ["Mg", 0.3786, 0.6526, 0.2573], ["O", 0.6941, 0.2277, 0.7277], ["O", 0.6342, 0.9713, 0.7401], ["O", 0.9972, 0.6124, 0.9788], ["O", 0.6736, 0.5457, 0.7844], ["O", 0.732, 0.9421, 0.9307], ["Mg", 0.9928, 0.4755, 0.6242], ["Si", 0.1573, 0.1294, 0.8473], ["O", 0.387, 0.2448, 0.3224], ["Si", 0.6087, 0.746, 0.159], ["Mg", 0.4276, 0.3902, 0.8413], ["O", 0.9723, 0.7802, 0.5984]]}, "structure_after_r2scan": {"lattice_angstrom": [[11.67, -0.119, 0.066], [-0.119, 11.52, 0.06], [0.066, 0.06, 11.608]], "sites_fractional": [["Mg", 0.6472, 0.0872, 0.8686], ["O", 0.3725, 0.8332, 0.9743], ["Mg", 0.0119, 0.4479, 0.9375], ["O", 0.1669, 0.1888, 0.3713], ["O", 0.2374, 0.6129, 0.6134], ["O", 0.3094, 0.9663, 0.347], ["O", 0.6098, 0.5436, 0.5055], ["Mg", 0.5949, 0.7151, 0.4494], ["O", 0.4942, 0.1595, 0.7923], ["Mg", 0.7914, 0.929, 0.0809], ["O", 0.546, 0.132, 0.5765], ["Si", 0.8692, 0.139, 0.491], ["O", 0.315, 0.4267, 0.0028], ["O", 0.9277, 0.7068, 0.2782], ["Si", 0.2415, 0.303, 0.0256], ["O", 0.4876, 0.0324, 0.9589], ["O", 0.7344, 0.8087, 0.2048], ["O", 0.6368, 0.6575, 0.06], ["O", 0.8987, 0.6101, 0.7369], ["O", 0.2731, 0.7995, 0.5058], ["O", 0.8811, 0.2391, 0.5877], ["O", 0.8373, 0.4445, 0.9057], ["O", 0.4444, 0.56, 0.7996], ["O", 0.7483, 0.3175, 0.1464], ["O", 0.4456, 0.4144, 0.1887], ["Mg", 0.0114, 0.7066, 0.1297], ["Si", 0.6665, 0.4368, 0.4415], ["O", 0.5793, 0.3692, 0.3549], ["Mg", 0.0217, 0.9319, 0.2621], ["Mg", 0.6985, 0.3912, 0.9934], ["Si", 0.7031, 0.8746, 0.8144], ["Si", 0.0876, 0.6953, 0.9174], ["Si", 0.6794, 0.1978, 0.1149], ["O", 0.117, 0.389, 0.0724], ["O", 0.5618, 0.8683, 0.1045], ["O", 0.058, 0.4155, 0.7727], ["Si", 0.2438, 0.2619, 0.2861], ["Si", 0.2772, 0.92, 0.2146], ["O", 0.042, 0.5603, 0.4824], ["O", 0.9836, 0.4373, 0.2524], ["O", 0.542, 0.7085, 0.2791], ["Mg", 0.8498, 0.3358, 0.2764], ["Mg", 0.1342, 0.1576, 0.5356], ["O", 0.7379, 0.0777, 0.1516], ["Si", 0.4302, 0.4786, 0.0652], ["O", 0.508, 0.3538, 0.6848], ["O", 0.7884, 0.4588, 0.3782], ["O", 0.1581, 0.24, 0.9323], ["Si", 0.6138, 0.0271, 0.5095], ["O", 0.9464, 0.8897, 0.1175], ["Mg", 0.5278, 0.8372, 0.6803], ["O", 0.7567, 0.0511, 0.5177], ["O", 0.5541, 0.2057, 0.1915], ["O", 0.6605, 0.215, 0.9787], ["Mg", 0.2846, 0.5619, 0.7687], ["Mg", 0.1927, 0.4799, 0.4582], ["Si", 0.8197, 0.7858, 0.3148], ["Si", 0.4513, 0.9193, 0.041], ["Mg", 0.5688, 0.6261, 0.9024], ["Mg", 0.1066, 0.7141, 0.5188], ["O", 0.225, 0.0204, 0.5547], ["O", 0.1402, 0.1955, 0.721], ["Si", 0.3361, 0.6748, 0.5314], ["Mg", 0.9487, 0.9084, 0.4994], ["Mg", 0.9259, 0.5588, 0.3623], ["O", 0.2793, 0.3868, 0.7579], ["O", 0.2052, 0.4022, 0.2909], ["O", 0.1387, 0.3569, 0.5733], ["O", 0.8688, 0.9191, 0.3455], ["O", 0.8476, 0.1863, 0.3619], ["O", 0.6068, 0.7712, 0.8159], ["O", 0.387, 0.9898, 0.1502], ["O", 0.8208, 0.8267, 0.7551], ["O", 0.5936, 0.051, 0.3721], ["O", 0.1592, 0.9722, 0.1726], ["O", 0.3286, 0.5965, 0.4154], ["O", 0.833, 0.4221, 0.6802], ["O", 0.25, 0.2338, 0.1496], ["Si", 0.8054, 0.5122, 0.7884], ["Si", 0.9297, 0.7505, 0.7267], ["O", 0.2853, 0.069, 0.8455], ["Si", 0.5539, 0.225, 0.6805], ["Si", 0.4025, 0.124, 0.8939], ["Si", 0.1092, 0.4611, 0.1949], ["O", 0.1377, 0.5961, 0.1831], ["O", 0.2031, 0.6286, 0.891], ["Si", 0.2264, 0.9264, 0.4594], ["Si", 0.4964, 0.3124, 0.2639], ["O", 0.6857, 0.331, 0.5351], ["O", 0.126, 0.7849, 0.0177], ["O", 0.984, 0.0697, 0.5099], ["O", 0.4003, 0.6087, 0.0963], ["O", 0.4619, 0.6977, 0.5839], ["O", 0.036, 0.7703, 0.8116], ["O", 0.3725, 0.2388, 0.9633], ["O", 0.5755, 0.8937, 0.5296], ["O", 0.7583, 0.7324, 0.4252], ["Mg", 0.7524, 0.0474, 0.3142], ["Mg", 0.0748, 0.9428, 0.0219], ["O", 0.0631, 0.0361, 0.8871], ["O", 0.1006, 0.8773, 0.4111], ["Si", 0.1593, 0.3399, 0.7128], ["O", 0.5377, 0.4493, 0.981], ["Mg", 0.2777, 0.7091, 0.0415], ["O", 0.2919, 0.7843, 0.2072], ["Mg", 0.5453, 0.5301, 0.6669], ["Mg", 0.4525, 0.0727, 0.2903], ["Si", 0.7718, 0.3042, 0.637], ["Mg", 0.3804, 0.6528, 0.2607], ["O", 0.692, 0.2281, 0.7266], ["O", 0.6384, 0.9721, 0.738], ["O", 0.9915, 0.6124, 0.98], ["O", 0.6746, 0.5436, 0.785], ["O", 0.7348, 0.9461, 0.929], ["Mg", 0.996, 0.4735, 0.6237], ["Si", 0.1566, 0.1269, 0.8467], ["O", 0.3842, 0.2427, 0.3229], ["Si", 0.6107, 0.7457, 0.1601], ["Mg", 0.427, 0.3898, 0.8418], ["O", 0.9766, 0.7797, 0.599]]}, "run_times": ["r²SCAN and HSE06 on the channel's crystal in our DFT code (8 atoms): 55 s on 16 vCPUs (Intel Xeon).", "melt, quench and vibrations of the glass with PET-MAD, 6 runs (120 atoms): 3,242 to 4,259 s each on 4 vCPUs (AMD EPYC).", "r²SCAN relaxation of the glass in our DFT code, 6 runs (120 atoms): 161 to 710 s each on 16 vCPUs (Intel Xeon).", "levels of the glass in our DFT code, once with HSE06 and twice with dielectric-dependent PBE0, 6 runs (120 atoms): 285 to 844 s each on 16 vCPUs (AMD EPYC, Intel Xeon).", "melt and quench of the insulator on the channel with PET-MAD, 10 runs (259 atoms): 1,016 to 1,656 s each on 16 vCPUs (AMD EPYC).", "r²SCAN relaxation of the stack in our DFT code, 10 runs (259 atoms): 258 to 448 s each on 16 vCPUs (AMD EPYC, Intel Xeon)."]}